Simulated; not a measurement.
{"formula": "Co3GaC", "space_group": "Pm-3m", "property": "magnetic ground state among collinear orders", "method": {"name": "r²SCAN", "program": "dft", "known_error": "On metals of V to Ni other than oxides and halides in our tests, it told rightly whether a magnet has a net moment or is an antiferromagnet in 82 of 96, made strong magnets' net moments 14% too large on average, and gave moments to 13 of 22 that have no magnetic order. Its competing phases and elements may have used any of our builds. Put on one zero, their energies agreed within 0.13 meV per atom in nine of ten, but about one magnetic run in fifty ended in another state."}, "notes": ["The moments are spins alone, and a site's is that within a sphere whose radius is about 0.4 of its atom's shortest bond.", "Moments that are too large can reverse the polarisation's sign, as they do in iron.", "r²SCAN puts the magnetic metals Cr, Fe and Co too low in energy beside many of their compounds, so one that has been made can seem unstable, most of all where that element is among its competing phases.", "In our tests r²SCAN made most magnetic metals' net moments too large, a few by over half. A weak moment can be several times too large, and even a large one may not be real."], "caution": "Some of these results are doubtful; see the notes after them.", "values": {"magnetic_order": "ferromagnetic", "kind_of_order_is_decided_in_this_method": true, "net_moment_μB_per_formula_unit": 2.9, "magnetisation_T": 0.65, "site_moments_μB": {"Co": 0.99, "Ga": -0.03}, "spin_polarisation_at_fermi_level_percent": -2, "list_of_orders": [{"order": "parallel spins", "energy_meV_per_magnetic_atom": 0}, {"order": "spins opposed in half of the Co–Co pairs at 2.64 Å and all of the other Co–Co pairs at 3.73 Å (0.8 μB on Co)", "energy_meV_per_magnetic_atom": 22}, {"order": "spins opposed in 1/4 of the Co–Co pairs at 2.64 Å and half of the other Co–Co pairs at 3.73 Å", "energy_meV_per_magnetic_atom": 27}]}, "structure": {"cell": {"a": 3.728}, "sites": [["Co", "3c", 0, 0.5, 0.5], ["Ga", "1a", 0, 0, 0], ["C", "1b", 0.5, 0.5, 0.5]], "relaxed_in": "r²SCAN", "starting_structure": "a calculated one, made by putting other elements into a structure from the Materials Project or the Crystallography Open Database and relaxing it with the learned potential PET-OMat"}, "ground_state": {"method": "r²SCAN", "program": "dft", "energy_above_hull_meV_per_atom": 101}, "notes_on_the_results": {"notes": ["By their coarse meshes of k-points, the list's energies can be several meV off.", "The polarisation is averaged over about 0.1 eV, and is negative since it favours the minority spin.", "This is the lowest state found from eight collinear starts. The list's distances and energies, per Co, are from rougher runs with fewer k-points, on the structure relaxed from parallel spins. With the two compared states relaxed and with the full k-points, the best other state lies 17.1 meV per Co higher. The list leaves out further states, from +28 up."]}}